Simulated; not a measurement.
{"material": "amorphous In₇₁Al₂₂Zn₇ oxide", "nominal_atomic_percent": {"Al": 8.92, "In": 28.8, "O": 59.43, "Zn": 2.84}, "how_its_cells_were_made": "The learned potential PET-MAD-S 1.6 cooled 6 melts of about 101 atoms (starting temperature 3500 to 3900 K) at 76 to 85 K/ps, with its pressure corrected to DFT's, to 45% of their starting temperature, and then to 300 K in a few ps. VASP, in r²SCAN+rVV10 without spin, then relaxed each glass's atoms and volume at 0 K. Springs kept the hot anions from pairing. So fast a quench leaves more disorder than a real glass has, and the composition may really crystallise or unmix.", "cell": "Number 2 of 6. One cell's values scatter about the glass's.", "atoms_in_the_cell": {"Al": 9, "In": 29, "O": 60, "Zn": 3}, "structure": {"method": "A learned potential's quench, last relaxed in r²SCAN+rVV10 by our DFT code.", "cubic_cell_side_angstrom": 10.848, "positions_angstrom": {"Al": [[9.86, 0.88, 10.63], [7.96, 0.09, 4.68], [10.6, 2.89, 2.23], [2.92, 4.21, 4.14], [1.33, 1.56, 4.88], [6.31, 4.14, 1.17], [10.18, 9.04, 0.02], [7.44, 9.53, 10.69], [1.65, 5.25, 1.32]], "In": [[0.74, 3.64, 9.85], [6.97, 1.55, 7.07], [5.26, 8.28, 9.09], [3.3, 9.99, 3.91], [10.63, 1.65, 7.48], [0.27, 10.83, 2.58], [9.18, 6.03, 0.66], [8.93, 3.41, 5.22], [0.18, 6.99, 8.34], [2.76, 7.04, 6.08], [4.7, 7.32, 1.39], [8.26, 3.87, 9.06], [3.24, 2.32, 7.18], [0.04, 9.38, 5.77], [10.35, 5.78, 3.92], [5.52, 10.37, 1.95], [1.3, 7.98, 2.67], [3.42, 2.38, 1.48], [5.5, 4.69, 6.46], [8.73, 8.5, 3.3], [8.11, 6.41, 6.63], [3.0, 10.01, 7.45], [4.01, 4.74, 9.69], [2.42, 10.78, 10.71], [8.28, 9.47, 7.86], [5.67, 8.61, 5.87], [5.55, 0.99, 9.88], [6.42, 6.1, 3.84], [5.53, 2.4, 4.16]], "O": [[8.47, 6.48, 2.68], [3.95, 0.82, 8.5], [2.66, 4.16, 2.37], [10.57, 7.84, 4.28], [9.96, 2.22, 9.54], [7.01, 5.13, 7.92], [7.39, 7.77, 4.85], [4.12, 8.2, 7.36], [4.96, 6.58, 5.47], [9.95, 5.29, 9.48], [0.37, 10.64, 0.04], [2.08, 2.06, 10.75], [9.53, 7.86, 7.22], [4.87, 8.71, 2.99], [9.9, 5.24, 5.95], [9.89, 10.6, 7.25], [4.29, 0.57, 0.58], [0.27, 3.99, 1.01], [5.32, 2.46, 6.26], [10.71, 2.29, 5.47], [9.55, 10.32, 4.33], [7.3, 10.4, 3.14], [1.43, 8.62, 7.06], [6.82, 2.26, 9.0], [1.78, 0.82, 6.74], [1.0, 1.91, 3.0], [1.72, 5.32, 4.8], [7.02, 0.3, 0.62], [5.77, 5.65, 1.94], [6.83, 7.92, 7.6], [4.35, 10.25, 5.67], [9.67, 3.87, 3.32], [3.16, 9.18, 9.65], [4.68, 4.31, 4.32], [3.96, 4.21, 7.77], [4.44, 6.69, 10.15], [1.76, 5.96, 7.58], [9.01, 10.27, 10.04], [7.29, 4.83, 5.21], [10.21, 9.09, 1.84], [8.61, 8.04, 0.0], [2.51, 8.09, 4.34], [6.57, 10.01, 9.12], [1.32, 10.66, 4.47], [2.16, 9.88, 1.98], [8.71, 2.74, 7.22], [7.76, 4.48, 0.22], [7.57, 1.8, 4.73], [7.22, 10.46, 6.22], [6.57, 2.87, 2.35], [4.9, 3.49, 0.25], [2.66, 6.88, 1.43], [4.29, 1.08, 3.11], [0.48, 7.89, 10.18], [2.67, 2.71, 5.06], [1.21, 3.2, 7.87], [5.93, 8.72, 0.41], [0.27, 6.26, 1.96], [9.64, 1.5, 1.49], [2.1, 5.17, 10.42]], "Zn": [[2.41, 7.46, 10.32], [7.76, 1.42, 2.03], [0.89, 4.57, 6.5]]}}, "density": {"method": "The volume that VASP's r²SCAN+rVV10 gave after the learned potential's quench.", "known_error": "It was 4% from the measured density (root mean square) in 45 oxide glasses and dense films.", "g_per_cm3": 6.15}, "thermal_conductivity": {"method": "Calculated by the harmonic theory of Allen and Feldman, in r²SCAN+rVV10 without spin, by our plane-wave PAW DFT code. That relaxed the cell's atoms again at its volume, to 0.003 eV/Å, and found its force constants by perturbation theory, at 500 eV and Γ. They were interpolated to 4×4×4 wavevectors, with the long-ranged forces of the Born charges. A mode's diffusivity sums its couplings to the others by the heat flux, and we gave that sum's delta function a Gaussian's standard deviation of 1.1 meV, which is four spacings of the lower half of the modes. The modes have Bose–Einstein statistics, and the structure is frozen at every temperature. Anharmonicity, the long free paths of sound waves, any electrons' heat and a film's interfaces are left out.", "known_error": "It usually reads low, and it failed its check on films. For about 55 bulk oxide glasses at room temperature, it gave a median 0.8 of the measured value, and 0.65 to 1.1 for eight in ten. About a quarter of those were measured as diffusivities, which we multiplied by our own heat capacities. For 19 oxide and nitride films the median was 0.8 too, but that range was 0.5 to 1.6, and it predicted the changes between one laboratory's films no better than assuming none. In–Zn and In–Ga–Zn oxides read 0.45 to 0.75, and no oxide of Hf or Zr could be checked. Other temperatures are nearly unchecked, and the cold values can be much lower still, as Si₃N₄'s was at 100 K.", "at_300_k_w_per_m_k": 0.773, "along_x_y_and_z_at_300_k_w_per_m_k": [0.776, 0.806, 0.737], "by_temperature_w_per_m_k": {"100 K": 0.416, "150 K": 0.557, "200 K": 0.657, "250 K": 0.725, "300 K": 0.773, "400 K": 0.831, "500 K": 0.862, "600 K": 0.88}}, "dielectric_response": {"method": "Perturbation theory in r²SCAN+rVV10 by our DFT code, on a shifted 2×2×2 mesh, with the ions' part from the harmonic modes at Γ. One soft mode can dominate that part in a cell.", "known_error": "These weren't themselves checked against measurements. In 356 oxide cells both constants were a median 2% above those of a method in VASP, whose static constant erred by about 25% against measured oxides. That one was 1.6 to 1.8 times too high for five of nine films with much La or Zr, and only 0.4 to 0.6 of the four highest measured constants, those of Nb₂O₅, SrTa₂O₆, LaLuO₃ and a bismuth borate.", "electronic_dielectric_constant": 4.13, "static_dielectric_constant": 15.3, "mean_born_charges_e": {"Al": 2.8, "In": 3.23, "O": -2.09, "Zn": 2.18}}, "run_times": ["r²SCAN+rVV10 relaxation, perturbation theory with a field and Allen–Feldman sums in our DFT code (101 atoms): 680 s on 16 vCPUs (AMD EPYC)."]}